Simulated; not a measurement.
{"material": "amorphous Ti₀.₈Sc₀.₂O₁.₃₈N₀.₃₅ on GaN", "family": "amorphous insulators on GaN and silicon carbide", "design": {"channel": "GaN", "host": "Ti", "guest": "Sc", "share": 0.2, "nitrogen": 0.2}, "what": "one cell of amorphous Ti₀.₈Sc₀.₂O₁.₃₈N₀.₃₅", "formula": "Sc8Ti32N14O55", "method": "Quenched from the melt with the learned potential PET-MAD, which also gave the vibrations, and relaxed with its cell in r²SCAN (our DFT code). The gap with vibrations is from one snapshot, so its difference from the gap at rest is noisy. A gap is at Γ. It passes over one filled level for every 20 anions, and up to as many empty ones that are spread over fewer than ten atoms. The optical permittivity is from r²SCAN in VASP.", "check_against_measurements": {"summary": "Barriers for holes were compared with 18 photoemission values from three groups, mostly of simple oxides on GaN. A change of insulator within one group's values was 0.63 eV off, against 1.03 eV for predicting no change, but among the metal oxides alone it was hardly better than predicting no change. Barriers for electrons failed the same check (1.6 eV off, no better than no change), and oxynitrides, the interface's own dipole and the other properties are unchecked.", "properties": {"barrier for holes": {"bar": "missed, with an error in a change of 0.63 eV, where 0.5 was allowed and predicting no change gives 1.03", "least_change_taken_as_resolved": "0.65 eV"}}, "failed": {"barrier for electrons": "an error in a change of 1.63 eV, against a bar of 0.50 and 1.60 for predicting no change"}}, "known_limit": "Against 12 measured cases on GaN and SiC, ten of this method's conduction edges were within about 0.8 eV, as often high as low. MgO's was about 3 eV too low, and that of an oxide of Al and Ti 1.5 eV too high. So a change in the barrier for electrons between insulators was no better than predicting none.", "caveats": ["By our own rule, a cell is partly crystallised if its cations' strongest Bragg peak is over half a perfect crystal's. Glassy ones have 0.15 to 0.4 of it, and some lie between.", "The hybrid's gaps of these glasses can miss those of real films by about 2 eV either way. Silica's is 9.9 eV against a measured 8.9 (Afanas'ev and Stesmans, 2000), and MgO's barriers on GaN are 2.3 eV for holes and 0.1 for electrons, against a measured 1.2 and 2.8 (Supardan and colleagues, 2019)."], "quench_ps": 15.6, "partly_crystallised": true, "gap_ev": {"r2scan": 2.681, "hse06": 3.671, "dielectric_dependent_pbe0": 3.742, "dielectric_dependent_pbe0_with_vibrations": 3.454}, "cations": {"Sc": {"anions_around": 6.125, "median_bond_angstrom": 2.11}, "Ti": {"anions_around": 5.344, "median_bond_angstrom": 1.959}}, "largest_force_left_ev_angstrom": 0.052, "structure_from_learned_potential": {"lattice_angstrom": [[10.951, 0.0, 0.0], [0.0, 10.951, 0.0], [0.0, 0.0, 10.951]], "sites_fractional": [["Sc", 0.1037, 0.9109, 0.4665], ["O", 0.8142, 0.0005, 0.4279], ["O", 0.5688, 0.9142, 0.2915], ["Ti", 0.2502, 0.6972, 0.3651], ["Ti", 0.79, 0.1491, 0.5141], ["O", 0.1718, 0.98, 0.9984], ["N", 0.0139, 0.146, 0.1387], ["Ti", 0.5148, 0.0969, 0.9427], ["Ti", 0.1092, 0.4564, 0.9381], ["O", 0.0742, 0.5295, 0.0951], ["O", 0.2103, 0.8817, 0.7635], ["O", 0.4156, 0.7267, 0.8827], ["N", 0.0307, 0.5527, 0.6539], ["Ti", 0.6793, 0.4285, 0.9408], ["N", 0.4745, 0.47, 0.4183], ["Ti", 0.7602, 0.0596, 0.8226], ["O", 0.7465, 0.1149, 0.1945], ["Ti", 0.5262, 0.1617, 0.6555], ["O", 0.7362, 0.4543, 0.7793], ["O", 0.5772, 0.8208, 0.0717], ["N", 0.6098, 0.1513, 0.8001], ["O", 0.4304, 0.9756, 0.881], ["N", 0.3948, 0.2384, 0.945], ["Ti", 0.3566, 0.5738, 0.8391], ["Ti", 0.7029, 0.7702, 0.6725], ["O", 0.835, 0.6749, 0.6644], ["Ti", 0.3227, 0.4349, 0.3488], ["O", 0.2692, 0.8696, 0.4174], ["N", 0.3561, 0.2253, 0.6714], ["O", 0.0451, 0.9339, 0.2901], ["N", 0.0788, 0.7051, 0.3542], ["Ti", 0.3752, 0.8741, 0.7497], ["Ti", 0.0802, 0.7322, 0.747], ["Ti", 0.732, 0.8549, 0.3787], ["Ti", 0.9096, 0.536, 0.7648], ["Sc", 0.9925, 0.2316, 0.7403], ["Sc", 0.9684, 0.6428, 0.5006], ["O", 0.6553, 0.702, 0.2977], ["O", 0.5678, 0.2442, 0.313], ["O", 0.8874, 0.3613, 0.1593], ["O", 0.5739, 0.3687, 0.0761], ["Sc", 0.1906, 0.9236, 0.1667], ["O", 0.2368, 0.3138, 0.454], ["O", 0.8723, 0.6165, 0.2084], ["Ti", 0.4203, 0.1614, 0.2458], ["Sc", 0.706, 0.2873, 0.1752], ["O", 0.523, 0.6125, 0.1352], ["O", 0.7177, 0.5728, 0.0166], ["O", 0.2627, 0.0925, 0.2084], ["Sc", 0.9051, 0.054, 0.266], ["Ti", 0.4381, 0.6091, 0.5238], ["O", 0.9969, 0.8526, 0.8372], ["Ti", 0.2855, 0.1617, 0.5253], ["O", 0.0842, 0.7683, 0.1178], ["N", 0.8093, 0.8859, 0.206], ["Ti", 0.965, 0.7705, 0.2404], ["O", 0.7497, 0.9245, 0.7332], ["O", 0.649, 0.7322, 0.8287], ["O", 0.1444, 0.135, 0.787], ["O", 0.0038, 0.6125, 0.8765], ["Ti", 0.978, 0.4755, 0.2272], ["Ti", 0.0942, 0.9824, 0.862], ["O", 0.6369, 0.8377, 0.5247], ["O", 0.1513, 0.074, 0.5333], ["N", 0.2714, 0.5636, 0.2455], ["O", 0.9516, 0.1842, 0.4051], ["O", 0.3969, 0.1018, 0.4128], ["Ti", 0.6975, 0.5823, 0.1985], ["Ti", 0.4961, 0.7574, 0.2202], ["N", 0.2835, 0.5232, 0.9911], ["O", 0.7645, 0.3069, 0.4709], ["O", 0.6917, 0.4458, 0.2882], ["O", 0.106, 0.3474, 0.2673], ["O", 0.219, 0.4002, 0.8022], ["Ti", 0.2766, 0.2406, 0.8183], ["O", 0.5104, 0.0901, 0.1216], ["Ti", 0.6091, 0.3566, 0.4241], ["Sc", 0.2001, 0.4716, 0.6293], ["O", 0.3217, 0.7853, 0.1761], ["Ti", 0.4092, 0.3812, 0.0397], ["N", 0.5191, 0.4954, 0.8819], ["Ti", 0.0446, 0.3146, 0.434], ["O", 0.6064, 0.6017, 0.6093], ["O", 0.7686, 0.2871, 0.988], ["N", 0.1179, 0.2996, 0.0042], ["O", 0.2233, 0.6387, 0.7552], ["Ti", 0.6732, 0.966, 0.1433], ["O", 0.4176, 0.7703, 0.6243], ["O", 0.4409, 0.7244, 0.3877], ["Ti", 0.5695, 0.6873, 0.9613], ["O", 0.9647, 0.3811, 0.847], ["O", 0.9298, 0.1107, 0.8898], ["O", 0.6852, 0.0166, 0.9724], ["N", 0.3503, 0.3169, 0.1977], ["Ti", 0.5756, 0.4715, 0.7035], ["O", 0.5712, 0.3329, 0.606], ["N", 0.269, 0.5738, 0.4827], ["Sc", 0.455, 0.9036, 0.4775], ["O", 0.4011, 0.5084, 0.6745], ["O", 0.8573, 0.7579, 0.4116], ["Ti", 0.9463, 0.2382, 0.0183], ["O", 0.0513, 0.7904, 0.593], ["O", 0.9687, 0.4662, 0.4034], ["O", 0.8457, 0.1492, 0.6718], ["Ti", 0.1647, 0.2302, 0.1564], ["O", 0.6285, 0.1084, 0.5351], ["O", 0.4241, 0.0004, 0.6379], ["Ti", 0.2165, 0.6365, 0.1112], ["O", 0.0626, 0.325, 0.6002]]}, "structure_after_r2scan": {"lattice_angstrom": [[10.936, -0.083, -0.009], [-0.083, 10.886, -0.159], [-0.009, -0.159, 11.066]], "sites_fractional": [["Sc", 0.1031, 0.9092, 0.4667], ["O", 0.8144, 0.004, 0.4266], ["O", 0.5714, 0.9156, 0.2915], ["Ti", 0.2498, 0.6976, 0.3707], ["Ti", 0.7855, 0.1521, 0.5154], ["O", 0.1731, 0.9786, 0.9987], ["N", 0.0143, 0.1438, 0.1371], ["Ti", 0.5158, 0.1001, 0.9447], ["Ti", 0.1069, 0.4562, 0.9392], ["O", 0.0742, 0.5283, 0.096], ["O", 0.2149, 0.8824, 0.7646], ["O", 0.4176, 0.7237, 0.8851], ["N", 0.0291, 0.5576, 0.652], ["Ti", 0.6784, 0.4252, 0.9374], ["N", 0.4699, 0.467, 0.4165], ["Ti", 0.7582, 0.0595, 0.8241], ["O", 0.7508, 0.1154, 0.1934], ["Ti", 0.5252, 0.1607, 0.6571], ["O", 0.7346, 0.4556, 0.7793], ["O", 0.5797, 0.8188, 0.0732], ["N", 0.6085, 0.1532, 0.8022], ["O", 0.4327, 0.9744, 0.8842], ["N", 0.3904, 0.2396, 0.9455], ["Ti", 0.3575, 0.5696, 0.8408], ["Ti", 0.7002, 0.7653, 0.6698], ["O", 0.8334, 0.6747, 0.6622], ["Ti", 0.3179, 0.4346, 0.3463], ["O", 0.272, 0.8699, 0.4273], ["N", 0.3536, 0.2194, 0.6692], ["O", 0.0471, 0.9367, 0.2904], ["N", 0.0794, 0.709, 0.3571], ["Ti", 0.3802, 0.8721, 0.7514], ["Ti", 0.0829, 0.7298, 0.7456], ["Ti", 0.7323, 0.8561, 0.3785], ["Ti", 0.9102, 0.5337, 0.7638], ["Sc", 0.9939, 0.2281, 0.7362], ["Sc", 0.9658, 0.6471, 0.5016], ["O", 0.6557, 0.7019, 0.2946], ["O", 0.5706, 0.2439, 0.3151], ["O", 0.8858, 0.3562, 0.1627], ["O", 0.5736, 0.3692, 0.0736], ["Sc", 0.1915, 0.9231, 0.1647], ["O", 0.2334, 0.3196, 0.4566], ["O", 0.8732, 0.6134, 0.2087], ["Ti", 0.4207, 0.1621, 0.2468], ["Sc", 0.7018, 0.285, 0.1717], ["O", 0.5215, 0.6102, 0.1328], ["O", 0.7179, 0.5711, 0.0149], ["O", 0.262, 0.0948, 0.2072], ["Sc", 0.9064, 0.0569, 0.2681], ["Ti", 0.4391, 0.6094, 0.5231], ["O", 0.9995, 0.85, 0.8369], ["Ti", 0.2808, 0.1677, 0.5196], ["O", 0.0861, 0.7661, 0.1212], ["N", 0.8108, 0.8851, 0.2041], ["Ti", 0.9667, 0.7723, 0.2425], ["O", 0.7462, 0.9218, 0.7351], ["O", 0.6486, 0.7246, 0.8253], ["O", 0.1437, 0.1332, 0.7873], ["O", 0.0051, 0.6119, 0.8756], ["Ti", 0.9779, 0.4743, 0.2272], ["Ti", 0.0988, 0.9802, 0.8614], ["O", 0.6397, 0.836, 0.5219], ["O", 0.1461, 0.0778, 0.5304], ["N", 0.2738, 0.5657, 0.2467], ["O", 0.9456, 0.1921, 0.4031], ["O", 0.3942, 0.1036, 0.4131], ["Ti", 0.6982, 0.5804, 0.1957], ["Ti", 0.4966, 0.7559, 0.2198], ["N", 0.2816, 0.5214, 0.9919], ["O", 0.7612, 0.3125, 0.4798], ["O", 0.6919, 0.4462, 0.2877], ["O", 0.1094, 0.3496, 0.2683], ["O", 0.2176, 0.3991, 0.8017], ["Ti", 0.2767, 0.2405, 0.8155], ["O", 0.5134, 0.0956, 0.1225], ["Ti", 0.6108, 0.3627, 0.4228], ["Sc", 0.1996, 0.4738, 0.6314], ["O", 0.3248, 0.7881, 0.1772], ["Ti", 0.4079, 0.3824, 0.044], ["N", 0.517, 0.4936, 0.8815], ["Ti", 0.0422, 0.321, 0.4342], ["O", 0.6081, 0.5967, 0.6024], ["O", 0.7682, 0.2875, 0.9862], ["N", 0.1115, 0.2988, 0.0037], ["O", 0.2248, 0.6381, 0.7576], ["Ti", 0.6754, 0.9637, 0.1429], ["O", 0.4259, 0.7667, 0.6265], ["O", 0.4423, 0.7231, 0.3879], ["Ti", 0.5721, 0.6845, 0.9587], ["O", 0.9654, 0.3817, 0.8404], ["O", 0.9281, 0.1095, 0.8874], ["O", 0.6844, 0.0189, 0.9719], ["N", 0.3534, 0.3172, 0.1993], ["Ti", 0.5739, 0.4723, 0.7022], ["O", 0.5661, 0.3328, 0.6068], ["N", 0.2672, 0.5761, 0.4852], ["Sc", 0.4595, 0.9043, 0.4804], ["O", 0.4005, 0.5097, 0.6738], ["O", 0.8607, 0.7631, 0.4084], ["Ti", 0.9444, 0.2334, 0.0185], ["O", 0.0531, 0.7924, 0.5949], ["O", 0.9678, 0.4705, 0.4018], ["O", 0.8427, 0.1489, 0.6707], ["Ti", 0.163, 0.2296, 0.1542], ["O", 0.6251, 0.106, 0.5348], ["O", 0.433, 0.9951, 0.644], ["Ti", 0.2193, 0.6362, 0.1144], ["O", 0.0596, 0.3266, 0.5995]]}, "run_times": ["r²SCAN and HSE06 on the channel's crystal in our DFT code (4 atoms): 11 s on 16 vCPUs (Intel Xeon).", "melt, quench and vibrations of the glass with PET-MAD, 6 runs (109 atoms): 1,769 to 2,134 s each on 4 vCPUs (AMD EPYC).", "r²SCAN relaxation of the glass in our DFT code, 6 runs (109 atoms): 274 to 706 s each on 16 vCPUs (Intel Xeon).", "levels of the glass in our DFT code, once with HSE06 and twice with dielectric-dependent PBE0, 6 runs (109 atoms): 483 to 839 s each on 16 vCPUs (Intel Xeon).", "melt and quench of the insulator on the channel with PET-MAD, 10 runs (288 atoms): 1,456 to 1,763 s each on 16 vCPUs (AMD EPYC).", "r²SCAN relaxation of the stack in our DFT code, 10 runs (378 atoms): 336 to 962 s each on 16 vCPUs (AMD EPYC, Intel Xeon)."]}